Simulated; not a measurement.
{"subject": "A step of wet etching: the Si–Si bond of Si(SiH₃)₃–SiH₃, attacked in water by ClO⁻, as an oxidant, with 3 further water molecules", "context": "The cluster is a free molecule that stands for one site of silicon, with no lattice to hold it. The etchant is met in alkaline hypochlorite. Clusters and etchants are crossed systematically, so this needn't be a workable etch, and one step's rate isn't a film's etch rate.", "cluster_smiles": "[SiH3][Si:1]([SiH3])([SiH3])[SiH3:2]", "etchant_smiles": "[O-:3][Cl:4]", "numbered_atoms": "1 is the centre, 2 leaves it, and 3 or an atom like it attacks, and parts from 4. Protons on N, O, S and halogens are free to move, so the names are of the starting forms.", "total_charge": -1, "method": {"search": "A learned potential (OrbMol-v2), with a correction for the solvent that we fitted to DFT, searched at random for the complexes, intermediates and saddles, with protons passing directly or by way of the other molecules. It kept only paths on which the named etchant breaks the named bond, though a water may bind the centre too, and which leave the cluster's other bonds whole. So an attack by another of the molecules, on another bond or on a capping group may be faster. Most of that search ran on a quicker network that we taught to copy the potential, which then refined the lowest. All structures are closed shells, so no path by way of radicals, or of the solid's own electrons and holes, was searched.", "structures_and_vibrations": "B3LYP-D4 in PySCF, in a C-PCM continuum of water with SMD's radii (but at least 2 Å for metals), then converged the lowest candidates, followed each saddle downhill to both its ends by relaxations in short steps, and gave the vibrations, by differences of its forces. Its basis is def2-SVP on H to F, and def2-TZVP on heavier atoms without the main groups' f functions, with diffuse functions on N, chalcogens and halogens. Every structure, vibration and energy here is from DFT or beyond. ", "energies": "Final energies are single points by PySCF, in the def2-TZVPD basis with density fitting, in SMD's continuum of water at 25 °C, with SMD18's radii for Br and I and at least 2 Å for each metal. Elements past Kr have def2's scalar-relativistic core potentials, and there is no other relativity, no spin–orbit coupling and no counterpoise correction. The second continuum is C-PCM, with 1.2 times the van der Waals radii (1.32 Å for H, and at least 2.4 Å for metals) and no surface tensions. The values in a vacuum are on the same structures. There most ions with two or more negative charges don't bind their last electrons, which only the basis holds in. CCSD(T) is a composite estimate of its basis limit in a vacuum, with ωB97M-V's solvation energy added: Hartree–Fock in quadruple zeta, MP2's correlation extrapolated from triple and quadruple zeta (both by PySCF), and Psi4's DLPNO-CCSD(T) less its local MP2 in triple zeta, with its normal cut-offs, but for a tight one on pairs and looser ones on triples. The bases are jun-cc-pV(n+d)Z for H, B to F and Al to Cl, cc-pwCVnZ for the d block, and aug-cc-pwCVnZ less its highest diffuse shell for the heavier p block, with core potentials from Cu on. The d block's outer cores and the heavier p block's d shells are correlated, and other cores are frozen. On 14 small reactions of ours, the local approximation was 0.014 eV (0.6% of their mean size) from canonical CCSD(T) on average, and at most 0.04 eV (3%), and bound every complex a little too weakly.", "charges_and_bond_orders": "Charges, Wiberg's bond orders (both in intrinsic atomic orbitals) and frontier levels are ωB97M-V's in SMD. Atoms are numbered by their lines in that point's own structure, and angles are in degrees.", "free_energies": "A free energy adds to each method's energy the zero-point and thermal terms of a rigid rotor and harmonic oscillator, with Grimme's free-rotor entropy for soft modes, at 1 mol/L. Each state is the lowest arrangement that was found for it, with no symmetry number or entropy of conformers, so values are for one bond. Changes of conformer and of hydrogen bonds, the moves of protons away from an intermediate's centre or within the reactants' and products' complexes, and a metal's uptake of water are all taken to be fast.", "barriers_and_rates": "The barrier is the largest rise in free energy along the path, from the separate reactants, their complex, or any intermediate that is reached before that rise's top. B3LYP-D4, with estimated thermal terms, judges which minima off the path are so reached. But where such a minimum seemed deep enough to raise the barrier, and its way in lay within about 30 kJ/mol of that top, ωB97M-V at 25 °C settles it for all methods. Every method's barrier is along the path that is lowest by ωB97M-V, which needn't be its own lowest. Rates are Eyring's, with no tunnelling or recrossing. The continuum is that of pure water at 25 °C at every temperature, which is a rough stand-in for a hot or concentrated bath, and its own entropy is counted in the energy. Bringing molecules together costs a gas's entropy here, so a barrier from the separate reactants probably grows too fast with temperature, by roughly 15 kJ/mol in 100 K, and these rates give no reliable activation energy."}, "known_errors": "These calculations missed their check against measurements, in every method. On 31 measured rates of molecules in water, ωB97M-V's barriers are 13 kJ/mol (17%) off on average, which is over a hundredfold in rate. It orders 49 of 53 clearly different pairs of molecules' rates rightly, but its differences are about as far off as the measured ones are large. Against 19 etch rates of Si, Ge and their compounds, each taken as one site's barrier, it's 27 kJ/mol (30%) off, and orders only 16 of 21 clear pairs rightly, so it doesn't predict selectivities. Its 22 activation energies are 30 kJ/mol (51%) too low on average. No molecule tested an oxidation, fluoride's attack on Si, or any bond of Si or Ge but Si–O, and nothing tested HfO₂, ZrO₂, a low-k film or any III–V compound but AlN. For Si–Si and Si–H bonds, ωB97M-V's barriers are 4 kJ/mol (5%) off on average against five etch rates of silicon, in baths with no oxidant. The products' complex is the lowest oxidised form that was found, which may lie further steps beyond the last saddle. The search sought only the transfer of the oxidant's O, and not of its Cl, which may be much faster. In our own tests, three new searches in place of the one, with an earlier and less thorough way of following them up, moved 102 barriers by 4 kJ/mol (6%) on average, 13 of them by over 10, and by at most 26. Converging and vibrating the structures again in a triple-zeta basis on every atom moved 21 smaller cases' barriers by 1.2 kJ/mol (1.4%) on average, and by at most 4. The forces leave out the grid's response. Adding it, on a finer grid, moved 34 structures' free energies by 0.3 kJ/mol on average (0.4% of a typical barrier), and by at most 3.", "separate_reactants": {"about": "The zero of every level is the cluster alone at 1 mol/L, and the etchant together with its waters at 1 mol/L, each in the continuum.", "cluster": {"centre": "Si2", "centre's_charge": -0.2, "centre's_neighbours": [{"atoms": "Si2–Si5", "group": "SiH₃, which leaves", "length_ang": 2.345, "bond_order": 0.99, "charge": 0.43}, {"atoms": "Si2–Si1", "group": "SiH₃", "length_ang": 2.344, "bond_order": 0.99, "charge": 0.43, "angle_from_the_leaving_atom": 109}, {"atoms": "Si2–Si3", "group": "SiH₃", "length_ang": 2.345, "bond_order": 0.99, "charge": 0.43, "angle_from_the_leaving_atom": 109}, {"atoms": "Si2–Si4", "group": "SiH₃", "length_ang": 2.344, "bond_order": 0.99, "charge": 0.43, "angle_from_the_leaving_atom": 109}], "highest_filled_eV": -9.749, "lowest_empty_eV": 0.969}, "etchant_with_its_waters": {"molecules": "OCl⁻ + 3 H₂O", "highest_filled_eV": -9.177, "imaginary_modes_counted_as_real_per_cm": ["35i"]}}, "mechanism": "oxidation in several steps", "lowest_path_found": [{"point": "the reactants' complex", "molecules": "Si₅H₁₂ + OCl⁻ + 3 H₂O", "free_energy_at_25_C_kJ_per_mol": {"ωB97M-V": 39.4, "PBE0-D3(BJ)": 44.5, "r²SCAN-D4": 40.6, "LC-ωPBE-D3(BJ)": 44.7, "ωB97M-V in C-PCM": 39.5}, "energy_without_thermal_terms_by_ωB97M-V_kJ_per_mol": -31.7, "centre": "Si2", "centre's_charge": -0.17, "centre's_neighbours": [{"atoms": "Si2–Si5", "group": "SiH₃, which leaves", "length_ang": 2.347, "bond_order": 0.98, "charge": 0.4}, {"atoms": "Si2–Si1", "group": "SiH₃", "length_ang": 2.34, "bond_order": 0.99, "charge": 0.44, "angle_from_the_leaving_atom": 108}, {"atoms": "Si2–Si3", "group": "SiH₃", "length_ang": 2.341, "bond_order": 0.98, "charge": 0.44, "angle_from_the_leaving_atom": 108}, {"atoms": "Si2–Si4", "group": "SiH₃", "length_ang": 2.341, "bond_order": 0.99, "charge": 0.42, "angle_from_the_leaving_atom": 106}]}, {"point": "held point 1", "what": "No clearly lower saddle was found for this part, in which Si5–O6 forms. So B3LYP-D4 held that bond at a series of lengths, and relaxed each structure from its neighbour, starting from an arrangement that the learned potential had searched for. All of that scan lies under a minimum with the bond whole, in another arrangement, so this is that minimum, with the bond held. Any barrier between the two arrangements isn't counted.", "scan's_lengths_ang": [2.09, 2.14, 2.3, 2.46], "scan's_B3LYP-D4_energies_above_a_minimum_with_the_bond_whole_kJ_per_mol": [-0.6, -0.7, -0.6, -0.9], "free_energy_at_25_C_kJ_per_mol": {"ωB97M-V": 41.2, "PBE0-D3(BJ)": 44.8, "r²SCAN-D4": 41.4, "LC-ωPBE-D3(BJ)": 49.2, "ωB97M-V in C-PCM": 38.9}, "energy_without_thermal_terms_by_ωB97M-V_kJ_per_mol": -30.5, "centre": "Si2", "centre's_charge": -0.2, "centre's_neighbours": [{"atoms": "Si2–Si5", "group": "SiH₃(O), which leaves", "length_ang": 2.354, "bond_order": 0.95, "charge": 0.52}, {"atoms": "Si2–Si1", "group": "SiH₃", "length_ang": 2.344, "bond_order": 0.99, "charge": 0.41, "angle_from_the_leaving_atom": 106}, {"atoms": "Si2–Si3", "group": "SiH₃", "length_ang": 2.344, "bond_order": 0.99, "charge": 0.41, "angle_from_the_leaving_atom": 109}, {"atoms": "Si2–Si4", "group": "SiH₃", "length_ang": 2.344, "bond_order": 0.99, "charge": 0.4, "angle_from_the_leaving_atom": 123}], "other_changing_bonds": [{"atoms": "Si5–O6", "length_ang": 2.092, "bond_order": 0.25}], "other_imaginary_modes_counted_as_real_per_cm": ["29i"]}, {"point": "intermediate 1", "what": "an intermediate with the bond whole", "molecules": "Si₅H₁₂OCl⁻ + 3 H₂O", "free_energy_at_25_C_kJ_per_mol": {"ωB97M-V": 40.9, "PBE0-D3(BJ)": 44.5, "r²SCAN-D4": 41.1, "LC-ωPBE-D3(BJ)": 48.9, "ωB97M-V in C-PCM": 38.6}, "energy_without_thermal_terms_by_ωB97M-V_kJ_per_mol": -30.5, "centre": "Si2", "centre's_charge": -0.2, "centre's_neighbours": [{"atoms": "Si2–Si5", "group": "SiH₃(O), which leaves", "length_ang": 2.354, "bond_order": 0.95, "charge": 0.52}, {"atoms": "Si2–Si1", "group": "SiH₃", "length_ang": 2.344, "bond_order": 0.99, "charge": 0.41, "angle_from_the_leaving_atom": 106}, {"atoms": "Si2–Si3", "group": "SiH₃", "length_ang": 2.344, "bond_order": 0.99, "charge": 0.41, "angle_from_the_leaving_atom": 109}, {"atoms": "Si2–Si4", "group": "SiH₃", "length_ang": 2.344, "bond_order": 0.99, "charge": 0.4, "angle_from_the_leaving_atom": 123}], "imaginary_modes_counted_as_real_per_cm": ["29i"]}, {"point": "saddle 1", "what": "Between the two ends of its descents, Si2–O6 forms, Si2–Si5 breaks and O6–Cl7 breaks.", "unstable_mode_per_cm": "238i", "that_mode_mostly_changes": ["O6–Cl7", "Si2–O6", "Si5–O6"], "free_energy_at_25_C_kJ_per_mol": {"ωB97M-V": 53.7, "PBE0-D3(BJ)": 49.7, "r²SCAN-D4": 32.1, "LC-ωPBE-D3(BJ)": 74.1, "ωB97M-V in C-PCM": 52.0}, "energy_without_thermal_terms_by_ωB97M-V_kJ_per_mol": -17.5, "centre": "Si2", "centre's_charge": -0.2, "centre's_neighbours": [{"atoms": "Si2–Si5", "group": "SiH₃(O), which leaves", "length_ang": 2.433, "bond_order": 0.77, "charge": 0.63}, {"atoms": "Si2–Si1", "group": "SiH₃", "length_ang": 2.345, "bond_order": 0.98, "charge": 0.4, "angle_from_the_leaving_atom": 103}, {"atoms": "Si2–Si3", "group": "SiH₃", "length_ang": 2.342, "bond_order": 0.99, "charge": 0.39, "angle_from_the_leaving_atom": 112}, {"atoms": "Si2–Si4", "group": "SiH₃", "length_ang": 2.339, "bond_order": 0.98, "charge": 0.4, "angle_from_the_leaving_atom": 122}, {"atoms": "Si2–O6", "group": "O(Cl)(Si)", "length_ang": 2.656, "bond_order": 0.1, "charge": -0.7, "hydrogen_bonds_accepted": 1, "angle_from_the_leaving_atom": 42}], "other_changing_bonds": [{"atoms": "Si5–O6", "length_ang": 1.839, "bond_order": 0.42}, {"atoms": "O6–Cl7", "length_ang": 1.827, "bond_order": 0.87}]}, {"point": "the products' complex", "molecules": "Si₅H₁₂O + Cl⁻ + 3 H₂O", "free_energy_at_25_C_kJ_per_mol": {"ωB97M-V": -436.2, "PBE0-D3(BJ)": -403.3, "r²SCAN-D4": -413.8, "LC-ωPBE-D3(BJ)": -420.8, "ωB97M-V in C-PCM": -440.8}, "energy_without_thermal_terms_by_ωB97M-V_kJ_per_mol": -508.0, "centre": "Si2", "centre's_charge": 0.47, "centre's_neighbours": [{"atoms": "Si2–Si5", "group": "SiH₃(O), which leaves", "length_ang": 3.14, "bond_order": 0, "charge": 1.02}, {"atoms": "Si2–Si1", "group": "SiH₃", "length_ang": 2.35, "bond_order": 0.96, "charge": 0.37}, {"atoms": "Si2–Si3", "group": "SiH₃", "length_ang": 2.347, "bond_order": 0.97, "charge": 0.4}, {"atoms": "Si2–Si4", "group": "SiH₃", "length_ang": 2.351, "bond_order": 0.96, "charge": 0.38}, {"atoms": "Si2–O6", "group": "O(Si)", "length_ang": 1.691, "bond_order": 0.66, "charge": -1.02, "hydrogen_bonds_accepted": 0}]}], "barrier": {"at_25_C_kJ_per_mol": {"ωB97M-V": 53.7, "PBE0-D3(BJ)": 49.7, "r²SCAN-D4": 41.4, "LC-ωPBE-D3(BJ)": 74.1, "ωB97M-V in C-PCM": 52.0}, "range_over_the_methods_kJ_per_mol": 32.7, "that_range_as_percent_of_ωB97M-V's_barrier": 61, "by_ωB97M-V_it_runs": "from the separate reactants to saddle 1", "its_parts_by_ωB97M-V_kJ_per_mol": {"energy_in_a_vacuum": -76.1, "the_continuum": 58.6, "zero_point_energy": 10.6, "thermal_enthalpy": -2.9, "minus_T_times_entropy": 63.5}, "the_same_rise_by_the_structures'_B3LYP-D4_kJ_per_mol": 62.5}, "rates": [{"celsius": 25, "barrier_by_ωB97M-V_kJ_per_mol": 53.7, "log10_of_the_rate_per_second_with_1_mol_per_L_of_etchant": {"ωB97M-V": 3.4, "PBE0-D3(BJ)": 4.1, "r²SCAN-D4": 5.5, "LC-ωPBE-D3(BJ)": -0.2, "ωB97M-V in C-PCM": 3.7}, "log10_of_the_dilute_rate_constant_from_the_separate_reactants_by_ωB97M-V_L_per_mol_s": 3.4}, {"celsius": 80, "barrier_by_ωB97M-V_kJ_per_mol": 64.6, "log10_of_the_rate_per_second_with_1_mol_per_L_of_etchant": {"ωB97M-V": 3.3, "PBE0-D3(BJ)": 3.9, "r²SCAN-D4": 5.1, "LC-ωPBE-D3(BJ)": 0.3, "ωB97M-V in C-PCM": 3.6}}], "net_reaction": {"about": "That bond's reaction with the neutral reagent, between separate molecules in the continuum with no explicit water, each at 1 mol/L but for water, which is pure. The path's own products may differ from these, as by taking up water. Against eight measured equilibria, ωB97M-V's net reactions are 28 kJ/mol (109%) too favourable for the four in which HF replaces a borate's OH, and 6 (47%) off on average for the rest.", "smiles": "OCl + [SiH3][Si]([SiH3])([SiH3])[SiH3] >> Cl + [SiH3]O[Si]([SiH3])([SiH3])[SiH3]", "free_energy_at_25_C_kJ_per_mol": {"ωB97M-V": -380.1, "PBE0-D3(BJ)": -355.1, "r²SCAN-D4": -370.0, "LC-ωPBE-D3(BJ)": -373.0, "CCSD(T)": -381.2, "ωB97M-V in C-PCM": -384.9}, "energy_without_thermal_terms_by_ωB97M-V_kJ_per_mol": -383.2}, "other_saddles_or_held_points": {"about": "These are the structures' own B3LYP-D4 energies, with no thermal terms, above the reactants' complex. None is on the paths above.", "list": [{"between": ["the reactants' complex", "an adduct"], "is_a_saddle": true, "energy_kJ_per_mol": 29.5, "changing_bonds_ang": ["Si–O 2.22"]}, {"between": ["the reactants' complex", "the products' complex"], "is_a_saddle": true, "energy_kJ_per_mol": 30.3, "changing_bonds_ang": ["Si–Si 2.41", "Si–O 1.84", "Si–O 2.69", "O–Cl 1.88"]}, {"between": ["the products' complex", "an adduct"], "is_a_saddle": true, "energy_kJ_per_mol": 31.9, "changing_bonds_ang": ["Si–Si 2.41", "Si–O 1.84", "Si–O 2.65", "O–Cl 1.85"]}]}, "starts_in_the_search": 8797, "series": ["Si–SiH₃, with H or SiH₃ on the centre, in which what changes is the number of SiH₃ groups on the centre", "Si–SiH₃, with OH or SiH₃ on the centre, in which what changes is the number of SiH₃ groups on the centre", "Si–SiH₃, with F or SiH₃ on the centre, in which what changes is the number of SiH₃ groups on the centre", "Si–SiH₃, with SiH₃ or OSiH₃ on the centre, in which what changes is the number of OSiH₃ groups on the centre", "Si(SiH₃)₃–SiH₃ with each etchant"], "structures_ang": {"the separate cluster": ["Si -1.645 -0.179 1.660", "Si 0.002 0.001 0.002", "Si -0.176 2.089 -1.051", "Si 2.125 -0.210 0.975", "Si -0.302 -1.699 -1.583", "H -1.563 -1.501 2.335", "H -2.999 -0.040 1.061", "H -1.471 0.885 2.684", "H 0.858 2.225 -2.111", "H 0.011 3.185 -0.065", "H -1.516 2.241 -1.677", "H 2.344 0.861 1.983", "H 2.256 -1.527 1.652", "H 3.184 -0.105 -0.063", "H -1.643 -1.584 -2.216", "H 0.732 -1.605 -2.648", "H -0.197 -3.035 -0.939"], "the reactants' complex": ["Si 1.381 0.213 2.191", "Si -0.492 -0.827 1.250", "Si 0.100 -2.525 -0.248", "Si -1.895 0.740 0.221", "Si -1.741 -1.780 2.994", "O 1.468 0.141 -0.958", "Cl 3.102 -0.248 -1.221", "O 1.353 2.765 -0.884", "O 0.366 0.009 -3.342", "O -0.014 2.785 -3.325", "H 1.237 0.225 3.677", "H 2.633 -0.523 1.887", "H 1.521 1.628 1.766", "H -0.352 -2.238 -1.632", "H -0.575 -3.793 0.161", "H 1.558 -2.797 -0.240", "H -3.268 0.178 0.085", "H -1.992 1.973 1.049", "H -1.422 1.122 -1.131", "H -0.928 -2.771 3.753", "H -2.203 -0.745 3.961", "H -2.945 -2.486 2.476", "H 0.905 3.013 -0.062", "H 1.408 1.756 -0.857", "H -0.424 -0.545 -3.261", "H 0.775 0.010 -2.418", "H 0.029 1.809 -3.440", "H 0.416 2.912 -2.449"], "held point 1": ["Si -2.131 -1.788 0.228", "Si 0.056 -1.616 -0.599", "Si 0.772 -3.827 -0.899", "Si -0.151 -0.681 -2.738", "Si 1.316 -0.628 1.126", "O 1.242 1.245 0.197", "Cl 2.194 1.471 -1.196", "O 1.771 3.292 1.968", "O -0.942 4.157 1.960", "O -1.213 2.314 -0.044", "H -2.763 -0.443 0.338", "H -2.140 -2.399 1.586", "H -3.000 -2.619 -0.650", "H 0.596 -4.625 0.346", "H 2.214 -3.883 -1.268", "H 0.008 -4.506 -1.982", "H -1.158 -1.479 -3.495", "H 1.119 -0.740 -3.509", "H -0.631 0.724 -2.711", "H 1.319 -1.922 1.959", "H 2.791 -0.508 0.961", "H 0.585 0.210 2.123", "H 1.641 2.539 1.343", "H 0.873 3.682 2.037", "H -1.126 3.517 1.226", "H -1.074 5.033 1.567", "H -1.850 1.604 0.127", "H -0.319 1.875 -0.002"], "intermediate 1": ["Si -2.131 -1.788 0.228", "Si 0.056 -1.616 -0.599", "Si 0.772 -3.827 -0.899", "Si -0.151 -0.681 -2.738", "Si 1.316 -0.628 1.126", "O 1.242 1.245 0.197", "Cl 2.194 1.471 -1.196", "O 1.771 3.292 1.968", "O -0.942 4.157 1.960", "O -1.213 2.314 -0.044", "H -2.763 -0.443 0.338", "H -2.140 -2.399 1.586", "H -3.000 -2.619 -0.650", "H 0.596 -4.625 0.346", "H 2.214 -3.883 -1.268", "H 0.008 -4.506 -1.982", "H -1.158 -1.479 -3.495", "H 1.119 -0.740 -3.509", "H -0.631 0.724 -2.711", "H 1.319 -1.922 1.959", "H 2.791 -0.508 0.961", "H 0.585 0.210 2.123", "H 1.641 2.539 1.343", "H 0.873 3.682 2.037", "H -1.126 3.517 1.226", "H -1.074 5.033 1.567", "H -1.850 1.604 0.127", "H -0.319 1.875 -0.002"], "saddle 1": ["Si 0.326 3.258 0.793", "Si 0.035 0.931 0.750", "Si -2.160 0.578 0.012", "Si 0.145 0.226 2.977", "Si 1.683 0.222 -0.893", "O 2.060 -0.780 0.602", "Cl 3.559 -1.824 0.564", "O -1.176 -2.577 -1.995", "O -0.683 -0.393 -3.654", "O 0.205 -2.850 0.380", "H -0.726 3.932 1.604", "H 0.277 3.835 -0.578", "H 1.645 3.614 1.387", "H -3.114 1.365 0.845", "H -2.554 -0.852 0.122", "H -2.344 1.002 -1.401", "H 1.474 0.540 3.569", "H -0.885 0.887 3.830", "H -0.072 -1.243 3.089", "H 1.736 -0.970 -1.796", "H 2.958 0.999 -0.905", "H 0.922 1.115 -1.912", "H -0.682 -2.638 -1.140", "H -2.107 -2.522 -1.733", "H -0.837 -1.152 -3.045", "H -0.133 0.220 -3.133", "H -0.403 -2.803 1.134", "H 0.851 -2.119 0.529"], "the products' complex": ["Si -0.973 0.227 -1.206", "Si 0.081 1.503 0.463", "Si -1.300 1.920 2.314", "Si 2.187 0.639 1.051", "Si 1.135 3.739 -1.473", "O 0.367 3.028 -0.210", "Cl -0.483 -1.271 1.783", "O -0.833 -4.070 -1.628", "O -2.642 -3.163 0.347", "O 1.189 -3.281 0.059", "H -0.217 -0.994 -1.578", "H -1.061 1.071 -2.438", "H -2.363 -0.156 -0.848", "H -2.625 1.257 2.200", "H -1.556 3.391 2.394", "H -0.672 1.522 3.600", "H 2.342 0.422 2.513", "H 3.224 1.639 0.649", "H 2.516 -0.624 0.343", "H 0.143 4.415 -2.345", "H 2.097 4.746 -0.963", "H 1.870 2.723 -2.271", "H -0.870 -3.446 -2.368", "H -0.048 -3.784 -1.098", "H -2.082 -3.510 -0.383", "H -2.043 -2.547 0.819", "H 1.904 -2.769 -0.351", "H 0.713 -2.626 0.624"]}, "run_times": ["search by a learned potential (OrbMol-v2) plus a model of solvation (28 atoms): 976 s on 32 vCPUs (AMD EPYC).", "convergence of saddles, with the descents to their ends, by B3LYP-D4 in C-PCM water, in PySCF, 6 runs (28 atoms): 374 to 1,202 s each on 16 vCPUs (AMD EPYC, Intel Xeon).", "relaxation of the lowest candidates by B3LYP-D4 in C-PCM water, in PySCF, 3 runs (28 atoms): 534 to 903 s each on 16 vCPUs (AMD EPYC, Intel Xeon).", "vibrations by B3LYP-D4 in C-PCM water, in PySCF, 6 runs (28 atoms): 606 to 1,142 s each on 32 vCPUs (AMD EPYC, Intel Xeon).", "def2-TZVPD single points in PySCF, in four functionals in SMD water, and in ωB97M-V also in C-PCM and a vacuum, 14 runs (2 to 28 atoms): 9 to 1,844 s each on 4 vCPUs (AMD EPYC, Intel Xeon).", "search by a learned potential (OrbMol-v2) plus a model of solvation, 5 runs (11 to 28 atoms): 20 to 831 s each on 16 vCPUs (AMD EPYC).", "relaxed scan of a bond by B3LYP-D4 in C-PCM water, in PySCF (28 atoms): 305 s on 16 vCPUs (AMD EPYC).", "relaxation of the lowest candidates by B3LYP-D4 in C-PCM water, in PySCF, 2 runs (17 to 18 atoms): 21 to 213 s each on 8 vCPUs (AMD EPYC).", "vibrations by B3LYP-D4 in C-PCM water, in PySCF, 2 runs (17 to 18 atoms): 272 to 277 s each on 16 vCPUs (AMD EPYC).", "relaxation of the lowest candidates by B3LYP-D4 in C-PCM water, in PySCF, 3 runs (2 to 11 atoms): 16 to 142 s each on 4 vCPUs (AMD EPYC, Intel Xeon).", "vibrations by B3LYP-D4 in C-PCM water, in PySCF, 3 runs (2 to 11 atoms): 7 to 135 s each on 4 vCPUs (AMD EPYC).", "search by a learned potential (OrbMol-v2) plus a model of solvation, 2 runs (2 to 3 atoms): 9 to 51 s each on 4 vCPUs (AMD EPYC)."]}